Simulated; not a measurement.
{"formula": "Li3AuO3", "space_group": "P4_2/mnm", "property": "electronic permittivity and Born charges", "method": {"name": "HSE06 perturbation theory, with the ions held, on the structure from r²SCAN", "program": "dft", "known_error": "In our tests of HSE06 on 19 crystals without moments, the electronic permittivity was typically 2% from the measured one, and at worst 35% too low."}, "notes": ["The indices and the reflectance, at normal incidence, hold well below the gap and above the vibrations, and the polarisability is by Clausius and Mossotti's relation. A single permittivity is a mean over directions, and the single index and the reflectance follow from the mean electronic permittivity. The principal indices are listed lowest first, and the birefringence is their spread.", "Tensors have x along a and y in the plane of a and b, and a Born tensor is that of the atom at its site's listed position, with a row for each direction of the field. An element's sites are numbered in the structure's order.", "The structure's stability wasn't tested in HSE06.", "The values leave out spin–orbit coupling.", "The remaining notes are on the crystal's structure and ground state.", "In our tests on compounds of Rh, Ir, Pd, Pt or Au with oxygen or a halogen, the gap in r²SCAN was typically 30 to 50% narrower than HSE06's, which may itself be too wide."], "values": {"electronic_permittivity": 3.74, "refractive_index": 1.93, "principal_refractive_indices": [1.703, 2.04, 2.04], "birefringence": 0.336, "reflectance_below_the_gap": 0.101, "electronic_polarisability_Å3_per_formula_unit": 8.42, "electronic_permittivity_tensor": [[4.16, 0, 0], [0, 4.16, 0], [0, 0, 2.9]], "born_charges_e": [{"site": "Li1", "mean": 1.0, "tensor": [[0.99, 0.47, 0], [0.47, 0.99, 0], [0, 0, 1.02]]}, {"site": "Li2", "mean": 1.15, "tensor": [[1.37, -0.38, 0], [-0.15, 1.09, 0], [0, 0, 1.0]]}, {"site": "Au", "mean": 1.66, "tensor": [[2.45, 0.62, 0], [0.62, 2.45, 0], [0, 0, 0.09]]}, {"site": "O1", "mean": -1.69, "tensor": [[-2.15, -0.19, 0], [-0.19, -2.15, 0], [0, 0, -0.78]]}, {"site": "O2", "mean": -1.64, "tensor": [[-2.33, -0.04, 0], [-0.36, -1.42, 0], [0, 0, -1.16]]}]}, "structure": {"cell": {"a": 9.11, "c": 3.56}, "sites": [["Li", "4f", 0.1674, 0.1674, 0], ["Li", "8i", 0.1411, 0.5917, 0], ["Au", "4f", 0.3819, 0.3819, 0], ["O", "4g", 0.3931, 0.6069, 0], ["O", "8i", 0.1636, 0.381, 0]], "relaxed_in": "r²SCAN", "starting_structure": "a measured one from the Crystallography Open Database"}, "ground_state": {"method": "r²SCAN", "program": "dft", "energy_above_hull_meV_per_atom": 0, "magnetic_order": "none"}, "run_times": {"this_property": ["HSE06 single point (28 atoms, 16 k-points): 15 s on 16 vCPUs (AMD EPYC).", "HSE06 DFPT permittivity and Born charges with their ground state (28 atoms, 16 k-points, further k-points of its own for the field's response): 72 s on 16 vCPUs (AMD EPYC).", "Together these used 23 vCPU-minutes."]}}